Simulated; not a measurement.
{"formula": "CoSi(BO3)2", "space_group": "R-3", "property": "phonon spectrum", "method": {"name": "harmonic phonons by finite displacements in r²SCAN+U", "program": "The DFT code for the forces and phonopy 4.13 for the interpolation, with our own scripts for the force constants and sums", "known_error": "In our tests of r²SCAN on magnetic insulators, mostly with a U, the highest optical frequency at Γ, without any longitudinal shift, was typically 1% from the measured one and at worst 35% (17 crystals), and the entropy, which lacks the spins' part, up to 22% too low (4)."}, "notes": ["The force constants are from frozen waves at 8 distinct wavevectors, on a superlattice that is at least 14 Å across.", "The LO–TO splitting is from Born charges and ε∞ found by perturbation theory with PBEsol+U, on the crystal as relaxed in PBEsol+U, with a U of 3.32 eV on Co, so the longitudinal modes and the highest frequency are less sure than the rest.", "The optical frequencies at Γ are without the shift of the longitudinal modes.", "The sums over the modes are given whether or not the crystal survives to each temperature, and leave out anharmonicity, thermal expansion and the spins' part.", "An instability between the calculated wavevectors could be missed, as could a weak one to a uniform strain.", "The Debye temperature is that of a Debye spectrum with the same mean frequency, and can lie far from the usual one, which rests on the sound waves.", "The dispersion's lines are in the reciprocal axes of the conventional cell, and run from Γ up to the wave that doubles the primitive cell. A point with * is interpolated, which is least sure for the lowest branches, and can make a real mode imaginary. At ζ = 0 the longitudinal modes have their shift for that direction.", "Wavevectors q are in the reciprocal axes of the conventional cell.", "The remaining notes are on the crystal's structure and ground state.", "In our tests on oxides, the gap in r²SCAN with a U missed measured ones by 0.5 eV on average, and was about as often too wide as too narrow.", "r²SCAN+U can choose the wrong magnetic order, or give one to a crystal that really has none."], "caution": "The crystal's structure or ground state is in some doubt; see the notes after the results.", "structure": {"cell": {"a": 4.502, "c": 14.082}, "sites": [["Co", "3a", 0, 0, 0], ["Si", "3b", 0, 0, 0.5], ["B", "6c", 0, 0, 0.2392], ["O", "18f", 0.0378, 0.3226, 0.241]], "relaxed_in": "r²SCAN+U (U = 2.3 eV on Co)", "starting_structure": "a guess, made by putting other elements into a structure that a learned potential had relaxed, and scaling its cell"}, "values": {"has_imaginary_modes": false, "highest_frequency_cm-1": 1426, "optical_frequencies_at_gamma_cm-1": [219, 239, 239, 303, 303, 365, 365, 438, 447, 447, 466, 517, 539, 543, 543, 689, 689, 713, 728, 728, 751, 983, 994, 1260, 1260, 1263, 1263], "highest_longitudinal_frequency_at_gamma_cm-1": 1426, "frequencies_at_zone_boundary_cm-1": {"q = (0, 0, 3/2)": [123, 123, 173, 173, 227, 236, 304, 304, 402, 402, 418, 429, 429, 477, 500, 540, 545, 545, 698, 698, 722, 722, 769, 867, 994, 995, 1256, 1256, 1267, 1267], "q = (0, 1/2, 1)": [166, 181, 191, 242, 274, 277, 305, 345, 367, 408, 419, 434, 463, 473, 499, 514, 519, 591, 639, 691, 709, 732, 736, 750, 973, 990, 1257, 1302, 1322, 1387], "q = (1/2, 0, 1/2)": [175, 190, 194, 210, 249, 268, 335, 370, 376, 391, 432, 434, 450, 460, 506, 510, 511, 559, 648, 693, 716, 723, 729, 761, 975, 983, 1266, 1298, 1348, 1386]}, "dispersion_cm-1": {"(ζ, 0, 0)": {"ζ = 0": [0, 0, 0, 219, 239, 253, 303, 303, 365, 366, 438, 447, 447, 465, 517, 539, 543, 653, 689, 689, 713, 728, 751, 753, 983, 994, 1260, 1260, 1263, 1426], "ζ = 3/4": [146, 148, 193, 229, 237, 264, 293, 328, 378, 397, 412, 439, 456, 471, 495, 527, 540, 573, 668, 701, 709, 720, 753, 793, 983, 986, 1256, 1288, 1309, 1341], "ζ = 3/2": [166, 181, 191, 242, 274, 277, 305, 345, 367, 408, 419, 434, 463, 473, 499, 514, 519, 591, 639, 691, 709, 732, 736, 750, 973, 990, 1257, 1302, 1322, 1387]}, "(ζ, ζ, 0)": {"ζ = 0": [0, 0, 0, 219, 239, 253, 303, 303, 365, 366, 438, 447, 447, 465, 517, 539, 543, 653, 689, 689, 713, 728, 751, 753, 983, 994, 1260, 1260, 1263, 1426], "ζ = 1/3*": [173, 191, 192, 224, 291, 298, 349, 352, 372, 380, 398, 415, 464, 475, 481, 524, 531, 542, 683, 696, 708, 715, 729, 734, 978, 979, 1289, 1298, 1332, 1385], "ζ = 1/2": [166, 181, 191, 242, 274, 277, 305, 345, 367, 408, 419, 434, 463, 473, 499, 514, 519, 591, 639, 691, 709, 732, 736, 750, 973, 990, 1257, 1302, 1322, 1387]}, "(0, 0, ζ)": {"ζ = 0": [0, 0, 0, 239, 239, 280, 303, 303, 365, 365, 438, 447, 447, 466, 517, 543, 543, 559, 689, 689, 728, 728, 751, 861, 983, 1004, 1260, 1260, 1263, 1263], "ζ = 3/4*": [72, 72, 136, 214, 214, 271, 303, 303, 382, 382, 430, 439, 439, 471, 510, 545, 545, 549, 693, 693, 725, 725, 759, 866, 985, 1002, 1257, 1257, 1266, 1266], "ζ = 3/2": [123, 123, 173, 173, 227, 236, 304, 304, 402, 402, 418, 429, 429, 477, 500, 540, 545, 545, 698, 698, 722, 722, 769, 867, 994, 995, 1256, 1256, 1267, 1267]}}, "density_of_states": {"bin_width_cm-1": 100, "percent_of_modes": [1, 9, 10, 13, 15, 11, 6, 13, 0, 7, 0, 0, 7, 6, 1]}, "mean_frequency_cm-1": 603, "mean_frequency_by_element_cm-1": {"Co": 202, "Si": 497, "B": 915, "O": 583}, "debye_temperature_of_the_mean_frequency_K": 1156, "widest_gap_cm-1": 249, "branch_groups": [{"branches": 24, "range_cm-1": [0, 867], "kinetic_energy_percent": {"O": 62, "B": 13, "Co": 12, "Si": 12}}, {"branches": 2, "range_cm-1": [973, 1004], "kinetic_energy_percent": {"O": 97}}, {"branches": 4, "range_cm-1": [1253, 1426], "kinetic_energy_percent": {"B": 72, "O": 27}}], "zero_point_energy_meV_per_atom": 112.1, "vibrational_free_energy_meV_per_atom": {"50 K": 112, "100 K": 112, "200 K": 108, "298 K": 100, "600 K": 47, "1000 K": -72}, "vibrational_entropy_J_per_K_mol_atoms": {"50 K": 0.2, "100 K": 1.4, "200 K": 5.8, "298 K": 10.5, "600 K": 22.7, "1000 K": 33.9}, "isochoric_heat_capacity_J_per_K_mol_atoms": {"50 K": 0.7, "100 K": 3.4, "200 K": 9.6, "298 K": 14.0, "600 K": 20.5, "1000 K": 23.1}, "isochoric_specific_heat_at_298_K_J_per_g_K": 0.686, "mean_on_site_force_constant_N_per_m": {"Co": 163, "Si": 466, "B": 637, "O": 400}, "rms_displacement_along_one_axis_at_298_K_Å": {"Co": 0.064, "Si": 0.053, "B": 0.06, "O": 0.062}, "rms_displacement_along_one_axis_at_0_K_Å": {"Co": 0.039, "Si": 0.039, "B": 0.049, "O": 0.048}, "rms_displacement_by_axis_at_298_K_Å": {"Co": {"c": 0.068, "perpendicular to c": 0.062}, "Si": {"c": 0.057, "perpendicular to c": 0.05}, "B": {"c": 0.069, "perpendicular to c": 0.056}, "O": {"c": 0.071, "perpendicular to c": 0.058}}}, "ground_state": {"method": "r²SCAN+U", "program": "dft", "energy_above_hull_meV_per_atom": 75, "magnetic_order": "ferromagnetic", "kind_of_order_is_decided_in_this_method": false}, "notes_on_the_results": {"notes": ["The zone's boundary is listed only where a wave doubles the cell. The softest mode there has 65% of its kinetic energy on O, 21% on Si and 14% on B, and moves the atoms mostly perpendicular to c.", "The forces are those of its calculated ferromagnetic order at 0 K.", "The remaining notes are on the crystal's structure and ground state.", "The magnetic order is undecided, since the lowest states are too close to rank with confidence.", "The gap depends on the order: in r²SCAN+U and on the same k-points, another state, with opposed spins and no net moment, has a gap that is 0.06 eV wider."]}, "run_times": {"this_property": ["r²SCAN+U single point, 13 runs (10 atoms, 128 k-points, spin-polarised): 10 to 43 s each on 4 vCPUs, summing to 5.7 min.", "r²SCAN+U single point, 98 runs (spin-polarised): from 11 s (20 atoms, 64 k-points) to 63 s (40 atoms, 32 k-points) on 16 vCPUs, summing to 44 min.", "PBEsol+U single point, 5 runs (10 atoms, spin-polarised): from 4 s (4×4×4 k-mesh, light settings) to 10 s (448 k-points) on 4 vCPUs (AMD EPYC), summing to 30 s.", "PBEsol+U search for the lowest filling of the orbitals, 2 runs (10 atoms, spin-polarised, light settings): 3 s (36 k-points) and 13 s (32 k-points) on 4 vCPUs.", "PBEsol+U relaxation (10 atoms, 100 k-points, spin-polarised, 6 steps): 8 s on 4 vCPUs (AMD EPYC).", "PBEsol+U single point with band energies (10 atoms, 448 k-points, bands at 140 k-points, spin-polarised): 9 s on 16 vCPUs (Intel Xeon).", "PBEsol+U single point with band energies (10 atoms, 448 k-points, bands at 59 k-points, spin-polarised): 13 s on 4 vCPUs (AMD EPYC).", "PBEsol+U DFPT permittivity and Born charges with their ground state (10 atoms, 100 k-points, further k-points of its own for the field's response, spin-polarised): 25 s on 16 vCPUs (Intel Xeon).", "phonopy, phonon spectrum and thermal properties from given force constants (10 atoms): 10 s on 4 vCPUs (Intel Xeon).", "phonopy, phonon density of states from given force constants (10 atoms): 6 s on 4 vCPUs (Intel Xeon).", "phonopy, phonon dispersion from given force constants (10 atoms): 3 s on 4 vCPUs (Intel Xeon).", "Together these used 12 vCPU-hours."]}}